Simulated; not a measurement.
{"formula": "Na2PbNpCl8", "space_group": "P2/m", "property": "effective masses", "method": {"name": "r²SCAN+rVV10 without spin–orbit coupling or phonons, as the bare bands' conductivity masses, averaged over each edge's carriers at 300 K", "program": "Our DFT code and BoltzTraP2 26.3.1", "known_error": "We have no test on magnets or on bands as narrow as its electrons', whose masses depend strongly on the functional, and whose real carriers often hop as small polarons."}, "notes": ["A carrier's mass is the harmonic mean over directions.", "The distance to the next band is the least at one k-point, among the states within 0.1 eV of the edge.", "A density-of-states mass is that of one band with both spins which would hold as many carriers.", "The moments are held in their order, which a real crystal may have lost at 300 K. Another order, even of nearly the same energy, can halve or double a heavy mass.", "Values are capped at 50 mₑ. A heavier mass is only rough, and the interpolation's noise can make it far too light.", "In reality an actinide's 5f bands are much changed by spin–orbit coupling and by correlation, which are left out, so the figures for any edge that is made of them are only a rough guide.", "Coordinates of k are in the reciprocal axes of the conventional cell.", "The remaining notes are on the crystal's structure and ground state.", "A partly filled 5f shell has several states in r²SCAN, and a calculation can end in one that is up to 0.1 eV per atom above the lowest, with another gap and another ranking of the magnetic orders.", "The ground state's moments on neptunium are the spins alone, without the orbital moments that spin–orbit coupling brings. The real moments on neptunium, and their order, may be quite different, or they may vanish.", "r²SCAN puts the filled 5f levels of neptunium too high and the empty ones too low, so the real gap may be much wider than r²SCAN's, as it was by 1.5 to 2 eV in our tests of three dioxides.", "r²SCAN+rVV10 can choose the wrong magnetic order, or give one to a crystal that really has none."], "caution": "Some of these results are doubtful; see the notes after them.", "values": {"electron_mass_mₑ": "over 50", "electron_masses_by_direction_mₑ": {"at 21° from [101]": 26, "at 18° from [10−1]": "over 50", "along b": "over 50"}, "electron_density_of_states_mass_mₑ": 18, "effective_density_of_conduction_states_at_300_K_per_cm3": 1.9e+21, "conduction_bottom_at": "Γ", "distance_to_the_next_conduction_band_of_its_spin_eV": 0.0, "distance_to_the_conduction_bottom_of_the_other_spin_eV": 0.73, "hole_mass_mₑ": 0.95, "hole_masses_by_direction_mₑ": {"along [101]": 0.34, "along b": 5.0, "at 3° from [10−1]": "over 50"}, "hole_density_of_states_mass_mₑ": 3.7, "effective_density_of_valence_states_at_300_K_per_cm3": 1.8e+20, "valence_top_at": "zone-boundary point k = (0, 0.5, 0.5)", "distance_to_the_next_valence_band_of_its_spin_eV": 0.39, "distance_to_the_valence_top_of_the_other_spin_eV": 0.01}, "structure": {"cell": {"a": 6.173, "b": 8.476, "c": 6.53, "beta": 91.67}, "sites": [["Na", "2i", 0, 0.2416, 0], ["Pb", "1g", 0.5, 0, 0.5], ["Np", "1h", 0.5, 0.5, 0.5], ["Cl", "2m", 0.2328, 0, 0.1544], ["Cl", "2n", 0.2502, 0.5, 0.1715], ["Cl", "4o", 0.2624, 0.2761, 0.6563]], "relaxed_in": "r²SCAN+rVV10", "starting_structure": "a calculated one from the Alexandria database"}, "ground_state": {"method": "r²SCAN+rVV10", "program": "our DFT code", "energy_above_hull_meV_per_atom": 65, "magnetic_order": "ferromagnetic", "kind_of_order_is_decided_in_this_method": false}, "repeats": [{"of": "a calculation of effective masses", "report": ["Carrier masses, on the structure that our DFT code relaxed, by BoltzTraP2 on VASP's bands in r²SCAN+rVV10 without spin–orbit coupling, whose gap is 1.13 eV. They are averaged over the carriers in all of a band edge's valleys at 300 K, with one relaxation time. Below, k is in the reciprocal axes of the conventional cell. The figures below are only a guide, and don't count as a repeat, whether they agree or not.", "Electrons, whose edge lies at Γ: 23.1 mₑ at 14° from [101], 89 along b and 100 at 11° from [10−1], with a harmonic mean of 46.8. Their density-of-states mass, that of one band with both spins which would hold as many carriers as all their valleys do, is 18.2 mₑ. At the edge's own wavevector, the next band of its spin lies 0.05 eV higher. Among the states within 0.1 eV of the edge, that vertical distance falls to zero. The other spin's edge lies about 0.75 eV higher.", "Holes, whose edge lies at the zone-boundary point k = (0, 0.5, 0.5): 0.34 mₑ along [101], 5.01 along b and 370 at 3° from [10−1], with a harmonic mean of 0.94. Their density-of-states mass, that of one band with both spins which would hold as many carriers as all their valleys do, is 3.72 mₑ. At the edge's own wavevector, the next band of its spin lies 0.55 eV lower. Among the states within 0.1 eV of the edge, that vertical distance falls to about 0.37 eV. The other spin's edge lies about 0.01 eV lower.", "A mass over 50 mₑ is only rough, and the interpolation's noise can make it far too light.", "The interpolation failed this tool's checks on a uniform k-mesh of 160 points, so these masses are from one of 420, with any finer points near the band edges.", "Each run chooses its own uniform k-mesh, which here has 420 points, so part of any difference from another run may be the mesh's.", "In reality an actinide's 5f bands are much changed by spin–orbit coupling and by correlation, which are left out, so the figures for any edge that is made of them are only a rough guide.", "VASP's mean masses are 46.8 mₑ for electrons and 0.94 for holes. These masses aren't settled, since they fail this tool's usual checks: the electrons' interpolated slopes are too far from the calculated ones."], "run_times": {"this_calculation": ["BoltzTraP2, band interpolation and Boltzmann transport (12 atoms, 7 bands, 829 irreducible k-points): 28 s on 4 vCPUs (AMD EPYC).", "BoltzTraP2, band interpolation and Boltzmann transport (12 atoms, 7 bands, 2,373 irreducible k-points): 1.8 min on 32 vCPUs (AMD EPYC)."]}}], "notes_on_the_results": {"notes": ["Electrons, whose edge lies at Γ: 26.4 mₑ at 21° from [101], 110 at 18° from [10−1] and 120 along b, with a harmonic mean of 54. Their density-of-states mass, that of one band with both spins which would hold as many carriers as all their valleys do, is 17.6 mₑ. At the edge's own wavevector, the next band of its spin lies 0.05 eV higher. Among the states within 0.1 eV of the edge, that vertical distance falls to zero. The other spin's edge lies about 0.73 eV higher.", "Holes, whose edge lies at the zone-boundary point k = (0, 0.5, 0.5): 0.34 mₑ along [101], 5.05 along b and 380 at 3° from [10−1], with a harmonic mean of 0.95. Their density-of-states mass, that of one band with both spins which would hold as many carriers as all their valleys do, is 3.72 mₑ. At the edge's own wavevector, the next band of its spin lies 0.57 eV lower. Among the states within 0.1 eV of the edge, that vertical distance falls to about 0.39 eV. The other spin's edge lies about 0.01 eV lower.", "HSE06 puts the conduction bottom at zone-boundary point k = (0.5, 0, 0), so the electrons' masses may differ from these.", "HSE06 puts the valence top at zone-boundary point k = (0.5, 0.5, 0), so the holes' masses may differ from these.", "The gap of these bands, 1.07 eV, is well under HSE06's, 2.13, so their edges may be other states than the real ones, or have other shapes.", "The remaining notes are on the crystal's structure and ground state.", "The magnetic order is undecided, since the lowest states are too close to rank with confidence."]}, "run_times": {"this_property": ["Our DFT code, r²SCAN+rVV10 single point with band energies, 6 runs (12 atoms, 108 k-points, spin-polarised): from 40 s (bands at 268 k-points) to 2.1 min (bands at 320 k-points) on 16 vCPUs, summing to 8.2 min.", "BoltzTraP2, band interpolation and Boltzmann transport (12 atoms, 7 bands, 827 irreducible k-points): 36 s on 4 vCPUs (Intel Xeon).", "Together these used 2.2 vCPU-hours."]}}